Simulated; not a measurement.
{"formula": "MnS2", "space_group": "P-3m1", "property": "lattice thermal conductivity", "of": {"temperature_K": 300}, "method": {"name": "the phonons' Boltzmann equation with three-phonon, four-phonon and isotope scattering but none by spins, and wave-like tunnelling between branches, on forces from r²SCAN+rVV10", "program": "The DFT code, phono3py 4.13 and FourPhonon 1.3, with our own scripts for the force constants", "known_error": "In our test of r²SCAN+rVV10 near 300 K on 14 crystals of layers or chains, and none of molecules, it was typically a factor of 1.4 from the measured value, and mostly too high. None of those was a metal or a magnet, or held hydrogen."}, "notes": ["The conductivity is a mean over directions, for the perfect lattice as it is at 0 K, whether or not that survives to this temperature.", "Across weak bonds the value is the least sure: in three layered crystals, other random supercells moved it by 11 to 24%, and the ratio of the best direction to the worst by up to 37%.", "The strongest bonds set the cubic forces' share, which says little of a loosely held atom.", "The carriers' medians are weighted by the heat that each mode carries, and that of the free path needn't be the product of the other two. These medians follow whichever modes still carry the heat, so more scattering can raise them.", "The carriers' speed along a direction is only its part that way, and the figures that name no direction are of the mean.", "Branches are counted from the lowest at each wavevector.", "The phonons' mesh has 5,733 wavevectors, and a listed mode's share of the heat is that of all its equivalent wavevectors together. The modes nearest Γ also stand for the longer waves that the mesh misses, so their shares, and those of the lowest frequencies, depend on the mesh.", "The grains' walls are taken to scatter every phonon. The values by axis within one grain include tunnelling.", "The heat capacity and the diffusivity too are the vibrations' alone.", "Wavevectors q are in the reciprocal axes of the conventional cell.", "The remaining notes are on the crystal's structure and ground state.", "A non-collinear magnetic order, of which none was calculated, may be lower.", "Without a U, the gap in r²SCAN+rVV10 of a compound with moments on an open d shell can be several times too narrow.", "r²SCAN+rVV10 can choose the wrong magnetic order, or give one to a crystal that really has none."], "caution": "Some of these results are doubtful; see the notes after them.", "values": {"conductivity_W_per_m_K": 40, "conductivity_by_axis_W_per_m_K": {"a": 59, "b": 59, "c": 3.2}, "isotopically_pure_conductivity_W_per_m_K": 41, "conductivity_in_100_nm_grains_W_per_m_K": 22, "conductivity_by_axis_within_one_100_nm_grain_W_per_m_K": {"a": 32, "b": 32, "c": 1.8}, "frequency_below_which_heat_is_carried_in_100_nm_grains_cm-1": {"50%": 117, "90%": 191}, "percent_of_heat_by_the_lowest_three_branches_in_100_nm_grains": 92, "lattice_thermal_diffusivity_mm2_per_s": 20, "isochoric_heat_capacity_MJ_per_m3_K": 2.0, "heat_carriers": {"median_free_path_nm": 72, "median_speed_km_per_s": 3.2, "median_lifetime_ps": 18, "percent_of_heat_capacity_that_carries_half_the_heat": 6.4}, "heat_carriers_along_the_best_direction": {"median_speed_km_per_s": 2.8, "median_lifetime_ps": 18, "percent_of_heat_capacity_that_carries_half_the_heat": 4.0}, "heat_carriers_along_the_worst_direction": {"median_speed_km_per_s": 0.89, "median_lifetime_ps": 20, "percent_of_heat_capacity_that_carries_half_the_heat": 1.1}, "frequency_below_which_heat_is_carried_cm-1": {"50%": 105, "90%": 172}, "percent_of_heat_by_frequency_cm-1": {"0 to 25": 4, "25 to 50": 11, "50 to 75": 14, "75 to 100": 15, "100 to 125": 21, "125 to 150": 17, "150 to 175": 8, "175 to 200": 4, "200 to 225": 1, "over 225": 5}, "percent_of_heat_by_branch": {"1": 26, "2": 34, "3": 35, "4": 0, "5": 1, "6": 2, "7 to 9": 2}, "modes_that_carry_the_most_heat": [{"branch": 2, "at": "q = (1/21, 0, 0)", "equivalent_wavevectors": 6, "frequency_cm-1": 22, "speed_km_per_s": 4.0, "lifetime_ps": 190, "percent_of_heat": 1.5}, {"branch": 3, "at": "q = (1/21, 0, 0)", "equivalent_wavevectors": 6, "frequency_cm-1": 30, "speed_km_per_s": 5.3, "lifetime_ps": 100, "percent_of_heat": 1.5}, {"branch": 3, "at": "q = (1/21, 0, 1/13)", "equivalent_wavevectors": 6, "frequency_cm-1": 31, "speed_km_per_s": 5.4, "lifetime_ps": 100, "percent_of_heat": 1.2}, {"branch": 2, "at": "q = (0, 1/21, 1/13)", "equivalent_wavevectors": 6, "frequency_cm-1": 23, "speed_km_per_s": 3.7, "lifetime_ps": 220, "percent_of_heat": 1.2}, {"branch": 3, "at": "q = (0, 1/21, 1/13)", "equivalent_wavevectors": 6, "frequency_cm-1": 30, "speed_km_per_s": 5.3, "lifetime_ps": 66, "percent_of_heat": 0.7}, {"branch": 3, "at": "q = (1/21, 0, 2/13)", "equivalent_wavevectors": 6, "frequency_cm-1": 35, "speed_km_per_s": 5.5, "lifetime_ps": 74, "percent_of_heat": 0.7}, {"branch": 3, "at": "q = (1/21, 1/21, 1/13)", "equivalent_wavevectors": 12, "frequency_cm-1": 52, "speed_km_per_s": 5.2, "lifetime_ps": 34, "percent_of_heat": 0.6}, {"branch": 3, "at": "q = (1/21, 1/21, 2/13)", "equivalent_wavevectors": 12, "frequency_cm-1": 55, "speed_km_per_s": 5.3, "lifetime_ps": 32, "percent_of_heat": 0.5}], "heat_capacity_weighted_anharmonic_linewidth_percent_of_frequency": 0.37, "cubic_forces_at_classical_thermal_displacements_percent_of_harmonic": 16, "four_phonon_percent_of_heat_carrying_phonons_scattering": 10, "tunnelling_percent_of_conductivity": 0}, "structure": {"cell": {"a": 3.334, "c": 5.682}, "sites": [["Mn", "1a", 0, 0, 0], ["S", "2d", "1/3", "2/3", 0.2323]], "relaxed_in": "r²SCAN+rVV10", "starting_structure": "a calculated one from the Open Quantum Materials Database"}, "ground_state": {"method": "r²SCAN+rVV10", "program": "dft", "energy_above_hull_meV_per_atom": 0, "magnetic_order": "antiferromagnetic", "kind_of_order_is_decided_in_this_method": false}, "notes_on_the_results": {"notes": ["The force constants were fitted to the forces in 48 randomly displaced supercells, without the long-range forces of Born charges, which couldn't be calculated.", "The forces are those of the antiferromagnetic state that was calculated, at 0 K. Its spins then have less symmetry than the crystal, so the fit averages the force constants over their domains, and misses the harmonic forces by 7.1%. Heat that the spins carry is left out, and so is their scattering of phonons. That scattering would lower the lattice's part, above all where the spins are disordered. In our test at 300 K, MnF₂, MnO and MnTe, and NiO and Fe₂O₃ with a U, came out at 0.7 to 1.4 times their measured conductivities, but Cr₂O₃ at 3.4 times.", "The conductivity would be 16% higher without four-phonon scattering, and 23% lower in the relaxation-time approximation.", "Our own correction for the longest sound waves, which phono3py's mesh samples poorly, gives 3% of the conductivity.", "By the fitted force constants, the lowest optical mode at Γ is 262 cm⁻¹, moving the atoms mostly perpendicular to c, with 100% of its kinetic energy on S; and the lowest mode of the waves that double the cell, at A, is 31 cm⁻¹, moving the atoms mostly perpendicular to c, with 52% of its kinetic energy on S and 48% on Mn. Under 40 cm⁻¹ the fit can be off by tens of cm⁻¹, and can hide a weak instability. A mode can be low because its atoms are heavy, so these shares needn't show which atom is held most loosely.", "A separate calculation of its harmonic spectrum, by frozen waves, found no imaginary mode at its own wavevectors.", "The remaining notes are on the crystal's structure and ground state.", "In its magnetic order, a distortion strains the crystal by up to 0.5% and shifts atoms by up to 0.02 Å, which is averaged out in the structure that is given."]}, "run_times": {"this_property": ["Drawing of randomly displaced supercells: 1 s on 4 vCPUs (Intel Xeon).", "r²SCAN+rVV10 single point, 52 runs (spin-polarised): from 8 s (36 atoms, 2×2×2 k-mesh) to 64 s (36 atoms, 3×3×3 k-mesh) on 16 vCPUs, summing to 19 min.", "PBEsol+U single point, 12 runs (12 atoms, spin-polarised): from 4 s (24 k-points, light settings) to 20 s (40 k-points) on 4 vCPUs (Intel Xeon), summing to 2.1 min.", "PBEsol+U search for the lowest filling of the orbitals, 2 runs (12 atoms, 12 k-points, spin-polarised, light settings): 5 to 14 s each on 4 vCPUs (Intel Xeon).", "PBEsol+U relaxation, 3 runs (12 atoms, spin-polarised): from 19 s (84 k-points, 12 steps) to 93 s (400 k-points, 6 steps) on 16 vCPUs (Intel Xeon), summing to 2.9 min.", "PBEsol+U single point with band energies (12 atoms, 400 k-points, bands at 295 k-points, spin-polarised): 21 s on 16 vCPUs (AMD EPYC).", "phono3py and FourPhonon, phonon Boltzmann transport with three-phonon scattering and randomly sampled four-phonon processes, after a fit of force constants to given forces (3 atoms, 5,733 three-phonon q-points): 7.1 min on 16 vCPUs (AMD EPYC).", "Together these used 8.0 vCPU-hours."]}}